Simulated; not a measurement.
{"formula": "ZrCr2", "space_group": "I4_122", "property": "relaxed structure and ground state", "method": {"name": "r²SCAN+rVV10", "program": "dft", "in_general": "The crystal is relaxed with density functional theory in a plane-wave PAW code, using r²SCAN+rVV10, with spin. That is r²SCAN, a meta-GGA functional, with the nonlocal rVV10 term for dispersion forces. DFT starts from a learned potential's guess (PET-MAD or PET-OMat) where that lies near the starting structure, and from the starting structure too where the guess goes far. A few collinear magnetic orders are tried wherever a moment survives, and the relaxation keeps the starting symmetry unless such an order lowers it. All this is at 0 K, for perfectly ordered crystals, without zero-point energy, spin–orbit coupling or a Hubbard U.", "caveats": ["In our tests, without rVV10, r²SCAN made most magnetic metals' net moments too large, a few by over half. A weak moment can be several times too large, and even a large one may not be real.", "r²SCAN puts the magnetic metals Cr, Fe and Co too low in energy beside many of their compounds, so one that has been made can seem unstable, most of all where that element is among its competing phases. In our tests, the formation energies of CoSb, Co₂P, Zr₂Co, HfCo₂, FeGe, FeSi and Cr₃Si lay about 0.1 to 0.2 eV per atom above measured ones, but those of Pt's alloys with Cr or Fe (CrPt₃, FePt, FePt₃ and Fe₃Pt) lay about as far below."]}, "notes": ["r²SCAN puts the magnetic metals Cr, Fe and Co too low in energy beside many of their compounds, so one that has been made can seem unstable, most of all where that element is among its competing phases. In our tests, the formation energies of CoSb, Co₂P, Zr₂Co, HfCo₂, FeGe, FeSi and Cr₃Si lay about 0.1 to 0.2 eV per atom above measured ones, but those of Pt's alloys with Cr or Fe (CrPt₃, FePt, FePt₃ and Fe₃Pt) lay about as far below.", "In our tests, without rVV10, r²SCAN made most magnetic metals' net moments too large, a few by over half. A weak moment can be several times too large, and even a large one may not be real."], "structure": {"cell": {"a": 5.08, "c": 7.562}, "sites": [["Zr", "4a", 0, 0, 0], ["Cr", "8f", 0.4936, 0.25, 0.125]], "relaxed_in": "r²SCAN+rVV10", "starting_structure": "a measured one from the Crystallography Open Database", "before_relaxation": {"space_group": "Fd-3m", "origin_choice": 2, "cell": {"a": 7.215}, "sites": [["Zr", "8a", 0.125, 0.125, 0.125], ["Cr", "16d", 0.5, 0.5, 0.5]]}}, "values": {"volume_Å3_per_atom": 16.26, "density_g_per_cm3": 6.65, "formation_energy_eV_per_atom": 0.123, "cohesive_energy_eV_per_atom": 4.37, "band_gap_eV": 0.0, "magnetic_order": "antiferromagnetic", "net_spin_moment_μB_per_formula_unit": 0.0, "largest_atomic_spin_moment_μB": 2.4}, "measured": ["Measured at an unlisted temperature, in space group Fd-3m: a = 7.215 Å (Doklady Akademii Nauk SSSR 161, 1378, 1965; COD 1524738). The relaxed volume is 3.9% larger. The relaxed crystal is less symmetric than the measured one: its cell's shape differs by strains of up to 3.4%, and its atoms are displaced by up to 0.03 Å."], "notes_on_the_results": {"notes": ["Relaxed ZrCr₂: space group I4_122, which is within 0.1 Å of space group I4_1/amd, 6 atoms in the primitive cell, 16.26 Å³ per atom, 6.65 g/cm³", "The crystal began in space group Fd-3m with 6 atoms in the primitive cell, and lost some of that symmetry.", "Neighbours: Zr has 12 Cr (4 at 2.97, 4 at 3.02 and 4 at 3.11 Å) and 4 Zr at 3.17 Å. Cr has 6 Cr (2 at 2.54, 2 at 2.58 and 2 at 2.64 Å) and 6 Zr (2 at 2.97, 2 at 3.02 and 2 at 3.11 Å) [icosahedron].", "Formation energy: 0.123 eV per atom, from ω-Zr (space group P6/mmm, lower in r²SCAN+rVV10 than its usual form) and antiferromagnetic bcc Cr (space group Im-3m).", "Magnetism: antiferromagnetic, with no net moment. Spins are opposed in all of the Cr–Cr pairs at 2.54 Å and in all at 2.58 Å. The moments within atomic spheres, whose radii are about 0.4 of each atom's shortest bond and so grow with it, are Cr ±2.40 μB.", "This is the lowest state found from 18 collinear starts. On one structure from earlier in the search, far from the final one, rougher runs with fewer k-points give the states these energies in meV per Cr, by the share of Cr–Cr pairs that are opposed: this order (2/3 at 2.59 Å, 1/3 at 4.48 Å and 2/3 at 5.17 Å), −149; 2/3 at 2.59 Å, 2/3 at 4.48 Å and none at 5.17 Å, −128; half at 5.17 Å (1.5 μB on only 1/4 of the Cr), −8.3; 1/3 at 2.59 Å, 2/3 at 4.48 Å and 2/3 at 5.17 Å (0.3 μB on Cr), −0.1; no moments, 0. With each relaxed and with the full k-points, this state lies 65 meV per Cr below the state without moments.", "Band gap (r²SCAN+rVV10): none, so it is a metal. The density of states at the Fermi level, averaged over about 0.1 eV, is 0.48 per eV per atom."]}, "run_times": {"this_calculation": ["r²SCAN+rVV10 single point, 19 runs: from 5 s (6 atoms, 7×7×7 k-mesh, light settings) to 2.2 min (12 atoms, 216 k-points, spin-polarised, light settings) on 4 vCPUs (Intel Xeon), summing to 8.6 min.", "r²SCAN+rVV10 single point, 6 runs (12 atoms, spin-polarised): from 9 s (216 k-points, light settings) to 22 s (490 k-points) on 16 vCPUs (AMD EPYC), summing to 99 s.", "r²SCAN+rVV10 relaxation, 2 runs (6 atoms, 5 steps): 7 s (432 k-points) and 7 s (7×7×7 k-mesh) on 4 vCPUs (Intel Xeon).", "r²SCAN+rVV10 relaxation, 3 runs (12 atoms, spin-polarised): from 15 s (192 k-points, 2 steps) to 41 s (216 k-points, 8 steps) on 16 vCPUs (AMD EPYC), summing to 78 s.", "r²SCAN+rVV10 single point, 3 runs (6 atoms, spin-polarised, light settings): from 14 s (432 k-points) to 22 s (7×7×7 k-mesh) on 4 vCPUs (Intel Xeon), summing to 52 s.", "r²SCAN+rVV10 single point (12 atoms, 256 k-points, spin-polarised, light settings): 22 s on 16 vCPUs (AMD EPYC).", "r²SCAN+rVV10 single point with band energies (12 atoms, 490 k-points, bands at 123 k-points, spin-polarised): 41 s on 16 vCPUs (AMD EPYC).", "Together these used 1.7 vCPU-hours."]}}